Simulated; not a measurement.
{"formula": "Tl3SbS3", "space_group": "R3m", "property": "point defect", "of": {"defect": "Cl on S's site"}, "method": {"name": "r²SCAN+rVV10 supercell at one k-point, searched from several starting structures in PBEsol, corrected for its size, and set against HSE06's band edges", "program": "VASP 6.6.1, with our DFT code for the band edges and the permittivity, and pydefect 0.10.1 for the correction"}, "notes": ["Charges from +3 to −1 were calculated, in a supercell of 56 atoms whose images lie 12.1 Å apart. There, at one mean-value k-point, away from Γ, VASP relaxed 16 defect structures with PBEsol, and then, with r²SCAN+rVV10, the best at each charge that the defect held. A relaxation stops, often at its first step in the second functional, once it is predicted to gain under 4 meV more in the first or 8 meV in the second, and that gain is counted. One that runs out of steps may have up to 50 meV left. The size correction (after Kumagai and Oba) uses a static permittivity of 18 to 24 by axis.", "The remaining notes are on the crystal's structure and ground state.", "The gap in r²SCAN+rVV10 is typically 20 to 30% too narrow, by our tests.", "With spin–orbit coupling a gap in r²SCAN+rVV10 is usually too narrow, so it needn't be nearer the real one than the gap without."], "caution": "Some of these results are doubtful; see the notes after them.", "structure": {"cell": {"a": 9.525, "c": 7.39}, "sites": [["Tl", "9b", 0.128, 0.872, 0], ["Sb", "3a", 0, 0, 0.5694], ["S", "9b", 0.13, 0.87, 0.411]], "relaxed_in": "r²SCAN+rVV10", "starting_structure": "a calculated one from the Materials Project"}, "values": {"host_band_gap_eV": 1.93, "stable_charges": [1, 0, -1], "transition_levels": [{"charges": "+1/0", "above_valence_band_eV": 1.55, "below_conduction_band_eV": 0.38}, {"charges": "0/-1", "above_valence_band_eV": 1.6, "below_conduction_band_eV": 0.33}], "formation_energy_with_fermi_level_at_valence_band_top_eV": {"+1": -0.35, "0": 1.2, "-1": 2.8}, "formation_energy_with_fermi_level_in_mid_gap_eV": 0.62, "growth_for_these_energies": {"favours_the_defect": "most", "chemical_potentials_from_elements_at_0_K_eV": {"Cl": -2.11, "S": -0.68}, "in_equilibrium_with": ["elemental Sb", "solid TlCl from the Materials Project"]}, "unpaired_electrons": {"+1": 0, "0": 1, "-1": 0}, "capture_of_a_carrier": {"charge_before": 0, "captures": "hole", "zero_phonon_line_eV": 1.55, "relaxation_energy_eV": 0.45, "mean_phonon_energy_meV": 19, "huang_rhys_factor": 23.5, "classical_barrier_to_nonradiative_capture_eV": 0.66, "emission_peak_if_radiative_eV": 1.1, "emission_width_at_300_K_eV": 0.37}}, "ground_state": {"method": "r²SCAN+rVV10", "program": "our DFT code", "energy_above_hull_meV_per_atom": 0, "magnetic_order": "none"}, "notes_on_the_results": {"notes": ["Aligned by the mean electrostatic potential, HSE06's valence-band top lies 0.17 eV below r²SCAN+rVV10's, and its conduction-band bottom 0.18 eV above r²SCAN+rVV10's, whose gap is 1.58 eV with the supercell's settings. These values leave out spin–orbit coupling, which narrows the ground state's gap by 0.32 eV. Unless it is said below, a deep level stays put while those edges move, so its depth changes by that edge's shift.", "At a charge of +1, it has 1 Sb at 2.63 Å and 2 Tl at 3.17 Å, where S had 1 Sb at 2.44 Å and 2 Tl at 3.02 Å. At a charge of 0, with one unpaired electron and 56% of the atoms' spin on one Sb, it has 5 Tl at 3.03 to 3.45 Å, 2 Sb at 3.15 to 3.26 Å and 1 S at 3.67 Å, where S had 1 Sb at 2.44 Å, 5 Tl at 3.02 to 3.49 Å and 1 S at 3.84 Å, and lies 0.3 Å off the site. At a charge of −1, it has 5 Tl at 3.00 to 3.32 Å, 2 Sb at 3.05 to 3.13 Å and 2 S at 3.58 to 3.63 Å, where S had 1 Sb at 2.44 Å and 4 Tl at 3.02 to 3.49 Å, and lies 0.7 Å off the site, and one S atom has moved 0.9 Å away from the defect's site.", "At a charge of 0 the defect can capture a hole from the valence-band top, which frees 1.55 eV. The atoms then move, by 6.9 amu^½ Å in mass-weighted distance, and give 0.45 eV to phonons, so the emission peaks at 1.10 eV. Of that relaxation, 0.10 eV is the correction for the cell's size, mostly for the ions' polarisation beyond it. The motion and its forces are only those within the cell. By the forces that set off that motion, the phonons' mean energy is 19 meV, and so the Huang–Rhys factor is 23. That makes the band 0.22 eV wide at half its height in the cold, and 0.37 eV at 300 K. The two states' parabolas cross 0.66 eV up, which is the classical barrier to capture without light. Any error in HSE06's gap passes into these energies. Stiff modes rule the phonons' mean energy, so the Huang–Rhys factor is a lower bound. In our tests in GaN, this method's emission peaks were 0.15 to 0.9 eV too low.", "At a charge of −1 the extra electrons spread widely from each of the search's usual starting structures that settled in PBEsol, whose conduction band lies too low. So three distorted starting structures were relaxed again at a k-point where that band lies 0.24 eV higher. The lowest structure that kept those electrons localised was relaxed in r²SCAN+rVV10 at the usual k-point, and kept them there too.", "Cl₂ is taken as no richer than at 1000 K and 1 bar, and all else is at 0 K. With the Fermi level less than 0.35 eV above the valence-band top its energy is below zero, so it would form until it had pushed the Fermi level back.", "The charge 0 is stable by only 0.03 eV, which is within this method's error, so it may not be stable at all. Only the nearest neighbours are listed, so longer bonds may be left out."], "on_the_method": {"known_error": "Twenty donors' levels were 0.15 eV from measured ones on average, but the seven deeper than 0.1 eV were 0.4 off and the worst 1.4; formation energies were 0.5 eV off for Schottky and Frenkel pairs, nearly all in halides, and a like calculation of neutral oxygen vacancies was 0.8 eV off."}}, "run_times": {"this_property": ["Our DFT code, r²SCAN single point, 2 runs (7 atoms): 7 s (54 k-points) and 9 s (6×6×6 k-mesh) on 4 vCPUs (AMD EPYC).", "Our DFT code, r²SCAN single point with band energies, 3 runs (7 atoms, 54 k-points): from 7 s (bands at 12 k-points) to 13 s (bands at 62 k-points) on 4 vCPUs (AMD EPYC), summing to 32 s.", "Our DFT code, HSE06 single point with band energies (7 atoms, 54 k-points, bands at 2 k-points): 30 s on 16 vCPUs (AMD EPYC).", "Our DFT code, r²SCAN single point with band energies (7 atoms, 100 k-points, bands at 4 k-points): 7 s on 4 vCPUs (AMD EPYC).", "Our DFT code, r²SCAN DFPT Γ-point phonons, permittivity and Born charges with their ground state (7 atoms, 100 k-points, further k-points of its own for the field's response): 26 s on 16 vCPUs (AMD EPYC).", "pydefect, finite-size charge corrections, 21 runs: 2 to 3 s each on 4 vCPUs (AMD EPYC), summing to 45 s.", "Its runs, timed or not, include those on the perfect crystal, and any on an element, but not those behind its hull of competing phases."]}}